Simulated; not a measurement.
{"formula": "Sc3Fe4P4", "space_group": "Immm", "property": "magnetocrystalline anisotropy and orbital moments", "method": {"name": "r²SCAN with spin–orbit coupling, in the projected form, by second variation, summed by tetrahedra, without the spins' canting", "program": "dft", "known_error": "On 20 ferromagnetic metals in our tests, given their measured structures and orders, it had the measured easy direction for 16 and the anisotropy constant within a factor of two for 10, but another order can reverse its sign. r²SCAN has no unique form for spins that can tilt. On 60 random magnets with small cells, in the DFT code but with smearing, older PAW data and coarser k-meshes, the spin–orbit part in its multicollinear form, which we trust less, differed from the projected form's by a median of 21%, and had the other sign for 6."}, "notes": ["The anisotropy is for 0 K, and includes the dipolar energy. We haven't tested the orbital moments against measurements.", "The remaining notes are on the crystal's structure and ground state.", "r²SCAN puts the magnetic metals Cr, Fe and Co too low in energy beside many of their compounds, so one that has been made can seem unstable, most of all where that element is among its competing phases.", "r²SCAN can give a metal moments that are too large, or that the real one lacks, and can choose the wrong order."], "caution": "The crystal's structure or ground state is in some doubt; see the notes after the results.", "values": {"anisotropy_constant_MJ_per_m3": 0.13, "anisotropy_energy_meV_per_magnetic_atom": 0.031, "easy_axis": "a", "hard_axis": "c", "direction_is_clear_of_the_k_point_error": true, "orbital_moments_μB": {"spins along a": {"Fe": 0.057}, "spins along b": {"Fe": 0.06}}}, "structure": {"cell": {"a": 3.539, "b": 6.92, "c": 12.552}, "sites": [["Sc", "2a", 0, 0, 0], ["Sc", "4j", 0.5, 0, 0.3847], ["Fe", "8l", 0, 0.3006, 0.3209], ["P", "4h", 0, 0.2143, 0.5], ["P", "4i", 0, 0, 0.2243]], "relaxed_in": "r²SCAN", "starting_structure": "a calculated one from the Open Quantum Materials Database"}, "ground_state": {"method": "r²SCAN", "program": "dft", "energy_above_hull_meV_per_atom": 73, "magnetic_order": "antiferromagnetic"}, "notes_on_the_results": {"notes": ["In the calculated order, spins are parallel out to 2.61 Å, and opposed in all of the Fe–Fe pairs at 2.76 Å and in none at 3.54 Å. The real crystal's pattern can be another.", "Spin–orbit coupling is added to the collinear state by second variation. In r²SCAN the spin moments within atomic spheres are Fe ±2.22 μB.", "The easiest direction is a. Spins along b cost 0.0306 meV per magnetic atom more, and along c, the hardest, 0.0450. The barrier between the first two is K = 0.127 MJ/m³, to within about 0.012 from the k-points and how they are summed.", "In meV per magnetic atom, the energy along b less that along a is made of −0.020 from spin–orbit coupling in second variation with smearing, −0.005 from removing the smearing and +0.056 from the dipolar fields between the atoms (without a sample's shape). Half the change in each element's spin–orbit energy is Sc −0.002, Fe −0.027, P +0.009. That splits what two elements cause together equally between them, and would add up to the first part if second order were exact.", "Orbital moments are means over a site's atoms, projected on orthogonalised (Löwdin) atomic orbitals, in second variation, and positive where parallel to the atom's spin.", "The dipolar part is summed over the spin density of the run without spin–orbit coupling. It leaves out each atom's field on itself, taking an atom to be all the points that lie nearest to it. With touching spheres as the atoms, it would be +0.055 meV per magnetic atom, in place of +0.056.", "In its projected form, r²SCAN sees the spin density only along the direction that is being tested, so a tilt of the spins away from that direction has no exchange field. Symmetry lets the spins cant when they lie along some of these directions. The projected form leaves out the energy of that canting, which can exceed the whole anisotropy, and reverse its sign.", "The finest k-mesh has 2,592 points. The directions' energies are summed on it by tetrahedra, which have no smearing but converge more slowly with the k-mesh. The density, the spin and orbital moments and the elements' shares have a Gaussian smearing of 0.1 eV. The PAW data and the cutoff, of 561 eV, are the defaults of the DFT code.", "The remaining notes are on the crystal's structure and ground state.", "Against the structure on which the magnetic orders were first compared, the lowest one's relaxation strains the crystal by up to 1.3%."]}, "run_times": {"this_property": ["r²SCAN single point (11 atoms, 324 k-points, spin-polarised): 35 s on 8 vCPUs (Intel Xeon).", "NumPy and SciPy, dipolar sum over the spin density: 5 s on 8 vCPUs (Intel Xeon).", "r²SCAN single point with force-theorem magnetic anisotropy, continued from the converged state (11 atoms, 324 k-points, 2,592-point k-mesh for the non-self-consistent bands, spin-polarised): 5.2 min on 8 vCPUs (Intel Xeon).", "Together these used 47 vCPU-minutes."]}}